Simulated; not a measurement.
{"material": "amorphous SiO₂/largely crystalline HfO₂ with an oxide layer of 75% Ga and 25% Sm", "family": "dipole layers between amorphous silica and largely crystalline hafnia", "design": {"dopant": "Ga", "codopant": "Sm", "share": 25}, "added_cations_1e14_per_cm2": {"Ga": 5.44, "Sm": 1.81}, "method": "Learned potentials made this structure. NEP89 quenched the two films, and PET-MAD relaxed them, and then, with every mass set to 25 u, melted the middle of the stack at 5000 K, held it at 3200 K for 4.5 ps, cooled it to 1400 K in 9 ps and then to 100 K, and relaxed it. r²SCAN in our DFT code at 500 eV (PAW, Γ point, dipole correction) then relaxed it for up to 12 steps, towards 0.12 eV/Å. Atoms tagged 0 stayed where the potentials put them, and those tagged 2 moved as one body. The undoped stacks' and crystalline oxides' values were calculated beforehand in our DFT code, with the same PAW files. A threshold shift is the vacuum step of a blank, which is the same stack with a layer of HfO₂, less this stack's. The learned potential is poor for open 4f shells, so it melted Y in place of Sm, and only the DFT relaxation tells the two apart. There Sm is trivalent, with its 4f electrons held in the core, so their levels are left out of the gap.", "check_against_measurements": "This method missed its check: for six elements, differences between mean shifts were 0.32 V off, where 0.25 was allowed and predicting no change gives 0.44. That supports a large change's direction, and not its size. The other quantities are unchecked. No measured shift was compared for Ga. No measured shift was compared for Sm.", "limits": "There is no silicon channel, gate metal or fixed charge, and the layer was put at the interface by hand. The potentials have no explicit long-range electrostatics. PET-MAD's energies favour large dipoles more than r²SCAN's do, so it probably exaggerates differences between layers. The slab's free faces can set its gap. The melt's height is fixed by an assumed volume for each oxide, which the added thickness mostly repeats.", "note": "This is one small glass. Its step scatters from glass to glass by 0.6 to 1.2 V, depending on the layer, so only the mean of many is a prediction. A state's shares are as our DFT code divides it among the atoms, and another division would give other shares.", "caution": "Some of these results are doubtful; see the notes after them.", "zero_of_the_shifts": "The blank only adds HfO₂ to HfO₂, which should shift nothing, yet its vacuum step lies 0.26 ± 0.05 V from that of the stack with no layer, for an unknown cause. So the zero of these shifts is unsure by about that much, and those from the blank were mostly more negative than the measured ones. This layer's mean shift is negative from the blank and positive from the stack with no layer, so the calculation doesn't show which way it moves a threshold.", "threshold_shift_of_all_cells_V": {"mean": -0.118, "standard_error": 0.086, "cells": 127, "mean_from_the_stack_with_no_layer": 0.145}, "r2SCAN": {"vacuum_step_hafnia_less_silica_eV": 0.848, "slab_gap_eV": 2.766, "highest_filled_state_shares": {"O": 0.95, "Si": 0.0, "Hf": 0.05, "Sm": 0.0, "Ga": 0.0}, "lowest_empty_state_shares": {"O": 0.6, "Si": 0.19, "Hf": 0.01, "Sm": 0.02, "Ga": 0.18}, "threshold_shift_V": -1.902, "largest_force_left_eV_per_angstrom": 0.088, "dopants": {"Ga": {"effective_coordination_number": 4.04, "oxygen_bond_angstrom": 1.861, "share_of_its_oxygens_on_Si": 0.42, "share_of_its_oxygens_on_Hf": 0.47}, "Sm": {"effective_coordination_number": 4.63, "oxygen_bond_angstrom": 2.25, "share_of_its_oxygens_on_Si": 0.33, "share_of_its_oxygens_on_Hf": 0.56}}, "Si_O_Si_bridges": 43, "oxygens_on_one_Si": 10, "O_O_bonds": 0}, "structure_from_the_learned_potentials": {"cell_angstrom": [10.5, 10.5, 29.0], "elements": "O Si O O O Si Si Si Si O O Si O O Si O O Si O O O Si O O O O O Si Si Si O O O O O Si O Si O Si O O O Si Si O O O Si Si O O Si O Si O O O O O O Si O O Si O O O O O O Si Hf O O Hf O Hf O Hf O O Hf O Hf O O O O O Hf Hf Hf O O Hf O O O Hf O Hf O Hf O O O O Hf Hf Hf Hf O Hf O O O Hf O O O O O Hf O Hf O O O O Hf O O O O Hf O O O O O Hf O O O O O O Sm Ga O O O Ga Ga Ga O O Sm Ga O O O Ga", "tags": "00010110100001111010110111100011010001011100000110011110100001100101011122221121112222111111222122112222111122111222211221212211111221112122221111111111111111111111", "positions_angstrom": [[9.705, 2.914, 5.416], [5.353, 4.503, 6.826], [2.316, 9.972, 5.94], [5.033, 4.182, 10.759], [0.91, 6.389, 7.756], [10.262, 10.031, 14.722], [4.883, 9.522, 11.756], [0.956, 6.766, 6.157], [1.838, 7.895, 14.188], [6.154, 0.969, 8.022], [7.594, 1.298, 5.854], [10.492, 2.656, 8.566], [0.578, 3.699, 7.47], [7.981, 8.494, 10.354], [3.979, 3.761, 9.474], [1.685, 7.13, 10.263], [2.0, 9.802, 10.346], [9.18, 1.547, 6.192], [3.901, 8.331, 11.222], [6.654, 5.392, 6.447], [9.557, 4.711, 12.408], [2.298, 8.394, 11.119], [1.204, 1.643, 8.944], [8.113, 10.421, 12.055], [8.579, 7.814, 12.839], [5.266, 10.391, 10.384], [7.547, 3.974, 11.0], [7.882, 5.614, 7.452], [3.874, 9.891, 6.477], [2.011, 6.292, 8.942], [0.718, 8.752, 15.004], [6.516, 6.29, 10.173], [5.508, 2.968, 6.309], [1.591, 6.281, 14.313], [10.183, 0.298, 5.842], [0.75, 9.684, 6.406], [4.953, 0.424, 5.774], [7.932, 7.034, 9.743], [9.308, 1.839, 7.791], [2.197, 4.788, 14.288], [10.113, 0.096, 10.388], [3.343, 4.702, 13.165], [0.666, 5.363, 5.334], [6.073, 1.426, 6.456], [3.725, 6.947, 6.639], [9.153, 5.271, 6.608], [5.13, 4.514, 8.447], [2.626, 4.687, 9.384], [9.117, 4.498, 10.83], [10.303, 4.247, 6.149], [4.221, 5.457, 6.182], [10.004, 3.547, 9.849], [0.91, 0.068, 9.412], [9.749, 2.055, 12.07], [6.535, 4.685, 9.92], [3.804, 10.355, 8.041], [10.42, 10.299, 13.136], [2.442, 7.147, 5.703], [4.506, 8.368, 6.402], [0.769, 9.697, 8.039], [0.193, 8.203, 5.94], [7.759, 8.837, 11.951], [6.182, 8.729, 12.301], [7.91, 7.113, 8.103], [4.909, 0.551, 8.991], [1.727, 8.261, 12.615], [7.689, 4.542, 8.674], [4.148, 2.158, 9.3], [3.37, 6.848, 8.236], [4.258, 10.393, 12.924], [9.133, 6.05, 10.268], [9.621, 0.484, 11.896], [0.949, 6.578, 23.228], [0.94, 2.576, 21.66], [0.948, 5.101, 21.844], [4.446, 1.324, 23.24], [2.304, 1.172, 19.882], [3.04, 4.747, 17.95], [2.698, 5.427, 23.66], [0.925, 2.83, 19.468], [9.554, 5.565, 15.583], [3.182, 8.301, 14.984], [6.196, 3.987, 22.134], [6.198, 0.176, 23.666], [0.945, 1.321, 23.24], [7.944, 10.354, 21.846], [4.812, 5.621, 16.799], [2.252, 2.671, 17.802], [2.743, 8.992, 19.995], [6.392, 4.692, 13.781], [5.999, 5.059, 18.377], [4.126, 2.038, 19.521], [7.947, 6.577, 23.23], [4.443, 7.825, 21.652], [0.946, 10.356, 21.838], [9.682, 5.237, 17.457], [2.695, 2.618, 23.614], [7.942, 2.577, 21.654], [9.644, 3.792, 19.935], [1.658, 2.43, 15.968], [6.199, 7.867, 23.608], [7.946, 1.326, 23.238], [4.448, 10.352, 21.851], [2.696, 3.986, 22.138], [6.015, 1.805, 15.741], [5.222, 9.925, 15.755], [3.031, 1.054, 15.362], [8.981, 7.209, 17.869], [6.196, 9.239, 22.136], [9.696, 9.242, 22.124], [6.234, 0.533, 17.391], [3.214, 9.882, 16.7], [7.207, 7.276, 15.47], [4.447, 6.572, 23.235], [2.69, 7.87, 23.605], [9.689, 2.622, 23.616], [7.942, 7.827, 21.645], [0.986, 10.133, 19.468], [4.245, 0.574, 17.979], [9.698, 5.432, 23.658], [4.446, 5.101, 21.845], [6.479, 6.813, 19.133], [9.697, 7.872, 23.595], [4.441, 7.905, 19.553], [4.443, 2.573, 21.655], [2.695, 9.238, 22.13], [10.372, 3.177, 16.932], [1.457, 9.979, 17.562], [3.991, 6.002, 19.204], [4.149, 8.324, 17.589], [7.882, 8.256, 19.455], [9.698, 0.178, 23.656], [6.197, 5.426, 23.658], [9.684, 9.136, 19.972], [10.238, 1.244, 19.29], [7.916, 2.677, 19.43], [2.692, 0.175, 23.659], [7.322, 9.317, 17.733], [7.946, 5.104, 21.843], [0.949, 7.826, 21.642], [6.194, 2.618, 23.609], [9.695, 3.989, 22.139], [8.023, 1.587, 17.572], [8.544, 2.798, 14.66], [2.759, 3.746, 19.99], [1.08, 3.535, 14.132], [6.11, 9.109, 20.054], [8.859, 9.714, 15.432], [8.258, 6.06, 13.969], [4.74, 0.814, 14.457], [4.647, 3.465, 18.188], [7.852, 4.29, 17.919], [5.363, 2.325, 13.332], [4.956, 4.021, 12.742], [6.687, 2.97, 14.517], [8.306, 8.311, 16.483], [6.211, 1.429, 19.295], [0.117, 1.02, 15.419], [5.102, 7.504, 15.787], [9.168, 1.98, 16.263], [2.648, 4.288, 15.787], [6.418, 3.918, 20.042], [1.065, 5.159, 18.187], [9.91, 3.207, 13.41]]}, "structure_after_r2SCAN": {"cell_angstrom": [10.5, 10.5, 29.0], "elements": "O Si O O O Si Si Si Si O O Si O O Si O O Si O O O Si O O O O O Si Si Si O O O O O Si O Si O Si O O O Si Si O O O Si Si O O Si O Si O O O O O O Si O O Si O O O O O O Si Hf O O Hf O Hf O Hf O O Hf O Hf O O O O O Hf Hf Hf O O Hf O O O Hf O Hf O Hf O O O O Hf Hf Hf Hf O Hf O O O Hf O O O O O Hf O Hf O O O O Hf O O O O Hf O O O O O Hf O O O O O O Sm Ga O O O Ga Ga Ga O O Sm Ga O O O Ga", "tags": "00010110100001111010110111100011010001011100000110011110100001100101011122221121112222111111222122112222111122111222211221212211111221112122221111111111111111111111", "positions_angstrom": [[9.705, 2.914, 5.416], [5.353, 4.503, 6.826], [2.316, 9.972, 5.94], [5.106, 4.158, 10.728], [0.91, 6.389, 7.756], [10.302, 10.091, 14.584], [4.903, 9.515, 11.711], [0.956, 6.766, 6.157], [1.837, 7.948, 14.117], [6.154, 0.969, 8.022], [7.594, 1.298, 5.854], [10.492, 2.656, 8.566], [0.578, 3.699, 7.47], [7.924, 8.552, 10.302], [4.007, 3.765, 9.477], [1.682, 7.156, 10.233], [2.018, 9.832, 10.318], [9.18, 1.547, 6.192], [3.916, 8.326, 11.177], [6.654, 5.392, 6.447], [9.774, 4.736, 12.293], [2.313, 8.418, 11.08], [1.204, 1.643, 8.944], [8.084, 10.47, 12.009], [8.664, 7.879, 12.723], [5.319, 10.345, 10.333], [7.63, 4.041, 11.024], [7.882, 5.614, 7.452], [3.874, 9.891, 6.477], [2.011, 6.292, 8.942], [0.642, 8.734, 14.885], [6.532, 6.307, 10.179], [5.508, 2.968, 6.309], [1.682, 6.326, 14.2], [10.183, 0.298, 5.842], [0.75, 9.684, 6.406], [4.953, 0.424, 5.774], [7.93, 7.076, 9.737], [9.308, 1.839, 7.791], [2.28, 4.833, 14.137], [10.075, 0.086, 10.31], [3.412, 4.804, 12.987], [0.666, 5.363, 5.334], [6.073, 1.426, 6.456], [3.725, 6.947, 6.639], [9.153, 5.271, 6.608], [5.13, 4.514, 8.447], [2.647, 4.69, 9.393], [9.191, 4.558, 10.79], [10.303, 4.247, 6.149], [4.221, 5.457, 6.182], [10.03, 3.592, 9.798], [0.908, 0.072, 9.402], [9.734, 2.077, 11.957], [6.582, 4.701, 9.954], [3.804, 10.355, 8.041], [10.46, 10.319, 12.989], [2.442, 7.147, 5.703], [4.506, 8.368, 6.402], [0.769, 9.697, 8.039], [0.193, 8.203, 5.94], [7.761, 8.88, 11.912], [6.189, 8.714, 12.297], [7.91, 7.113, 8.103], [4.909, 0.551, 8.991], [1.712, 8.31, 12.547], [7.689, 4.542, 8.674], [4.151, 2.153, 9.306], [3.37, 6.848, 8.236], [4.286, 10.456, 12.812], [9.155, 6.105, 10.227], [9.598, 0.507, 11.813], [1.136, 6.674, 22.994], [1.128, 2.672, 21.426], [1.136, 5.197, 21.61], [4.634, 1.42, 23.006], [2.479, 1.252, 19.671], [3.249, 4.795, 17.755], [2.886, 5.523, 23.426], [1.109, 2.919, 19.255], [9.826, 5.604, 15.484], [3.166, 8.44, 14.862], [6.384, 4.083, 21.9], [6.386, 0.271, 23.432], [1.132, 1.416, 23.006], [8.132, 10.45, 21.612], [4.962, 5.644, 16.577], [2.455, 2.714, 17.604], [2.931, 9.075, 19.738], [6.441, 4.757, 13.714], [6.185, 5.129, 18.166], [4.303, 2.108, 19.33], [8.134, 6.672, 22.997], [4.631, 7.92, 21.418], [1.134, 10.452, 21.604], [9.882, 5.29, 17.367], [2.883, 2.713, 23.38], [8.129, 2.673, 21.42], [9.816, 3.915, 19.676], [1.805, 2.466, 15.815], [6.387, 7.963, 23.374], [8.133, 1.421, 23.004], [4.635, 10.448, 21.617], [2.884, 4.081, 21.904], [6.154, 1.85, 15.604], [5.37, 9.975, 15.555], [3.166, 1.102, 15.207], [9.185, 7.272, 17.703], [6.384, 9.335, 21.902], [9.883, 9.337, 21.89], [6.412, 0.579, 17.249], [3.382, 9.944, 16.564], [7.398, 7.314, 15.372], [4.635, 6.668, 23.001], [2.878, 7.966, 23.371], [9.876, 2.717, 23.382], [8.13, 7.923, 21.411], [1.161, 10.222, 19.256], [4.428, 0.622, 17.815], [9.885, 5.528, 23.424], [4.633, 5.196, 21.611], [6.664, 6.891, 18.9], [9.884, 7.968, 23.361], [4.635, 7.971, 19.329], [4.631, 2.669, 21.421], [2.883, 9.334, 21.896], [10.548, 3.219, 16.771], [1.59, 10.095, 17.329], [4.196, 6.066, 18.984], [4.349, 8.36, 17.358], [8.068, 8.32, 19.274], [9.885, 0.273, 23.422], [6.384, 5.521, 23.425], [9.868, 9.229, 19.745], [10.41, 1.344, 19.085], [8.098, 2.752, 19.231], [2.88, 0.271, 23.425], [7.508, 9.388, 17.565], [8.134, 5.2, 21.609], [1.136, 7.922, 21.408], [6.381, 2.714, 23.375], [9.882, 4.085, 21.905], [8.187, 1.634, 17.401], [8.658, 2.93, 14.531], [2.961, 3.819, 19.766], [1.224, 3.549, 13.94], [6.29, 9.195, 19.82], [8.877, 9.836, 15.26], [8.437, 6.041, 13.892], [4.859, 0.865, 14.335], [4.844, 3.518, 17.983], [8.02, 4.343, 17.671], [5.469, 2.368, 13.209], [5.015, 4.064, 12.714], [6.794, 3.029, 14.41], [8.482, 8.387, 16.342], [6.39, 1.511, 19.115], [0.217, 1.083, 15.214], [5.215, 7.514, 15.46], [9.314, 2.065, 16.111], [2.789, 4.317, 15.596], [6.611, 4.016, 19.817], [1.265, 5.173, 18.026], [10.047, 3.208, 13.293]]}, "notes_on_the_results": {"known_limit": "Where our DFT code holds a lanthanide's 4f shell in the core, it uses pslibrary's PAW files with an added f projector. That projector was set by agreement with VASP, so a repeat in VASP isn't wholly independent. "}, "run_times": ["melt and quench of 2 cells with the learned potential PET-MAD, 64 runs (164 atoms): 2,119 to 5,181 s each on 4 vCPUs (AMD EPYC, Intel Xeon).", "r²SCAN relaxation in our DFT code, 128 runs (164 atoms): 123 to 855 s each on 16 vCPUs (AMD EPYC, Intel Xeon).", "HSE06 single point in our DFT code, 4 runs (164 atoms): 440 to 937 s each on 16 vCPUs (AMD EPYC, Intel Xeon)."]}